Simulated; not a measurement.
{"formula": "BaP10", "space_group": "Cmc2_1", "property": "band gap under pressure", "method": {"name": "r²SCAN, from cells of slightly less and more volume with the shape and atoms relaxed, at 0 K", "program": "dft", "known_error": "In our tests of r²SCAN on nine mostly stiff crystals without moments, the gap's dE/d ln V was on average 1.0 eV from the measured one and its dE/dP 7 meV per GPa, though a soft crystal's error per GPa can be many times that."}, "notes": ["The remaining notes are on the crystal's structure and ground state.", "The gap in r²SCAN is typically 20 to 30% too narrow, by our tests."], "caution": "Some of these results are doubtful; see the notes after them.", "structure": {"cell": {"a": 6.485, "b": 12.864, "c": 12.119}, "sites": [["Ba", "4a", 0, 0.1868, 0], ["P", "4a", 0, 0.0682, 0.4482], ["P", "4a", 0, 0.0907, 0.726], ["P", "4a", 0, 0.1879, 0.5779], ["P", "4a", 0, 0.3901, 0.4005], ["P", "4a", 0, 0.4087, 0.2234], ["P", "4a", 0, 0.4471, 0.9404], ["P", "8b", 0.2453, 0.3746, 0.8409], ["P", "8b", 0.2496, 0.0228, 0.1906]], "relaxed_in": "r²SCAN", "starting_structure": "a calculated one from the Materials Project"}, "values": {"gap_slope_with_pressure_meV_per_GPa": -108, "gap_slope_with_log_volume_eV": 2.78, "least_direct_gap_slope_with_log_volume_eV": -0.3, "hydrostatic_bulk_modulus_GPa": 25.8}, "ground_state": {"method": "r²SCAN", "program": "dft", "energy_above_hull_meV_per_atom": 0, "band_gap_eV": 1.47, "magnetic_order": "none"}, "notes_on_the_results": {"notes": ["With 2% less and more volume (steps of 0.02 in ln V), and the shape and atoms relaxed, the pressure changes by +0.55 and −0.48 GPa, which is a bulk modulus of 25.8 GPa. Each 1% of volume changes a by 0.12%, b by 0.53% and c by 0.35%.", "The r²SCAN gap changes by −57 meV when squeezed and by +54 meV when stretched, so dE/d ln V is 2.78 eV and dE/dP is −107.7 meV per GPa.", "The least direct gap changes by +6 meV when squeezed and by −5 meV when stretched, so its dE/d ln V is −0.30 eV and its dE/dP is 11.5 meV per GPa.", "A slope of under 1 eV in the volume is within the method's error, so even its sign is unsure."]}, "run_times": {"this_property": ["r²SCAN relaxation in a fixed cell, 6 runs (22 atoms, 108 k-points): from 22 s (3 steps) to 38 s (7 steps) on 16 vCPUs (AMD EPYC), summing to 3.1 min.", "r²SCAN single point with band energies, 3 runs (22 atoms, bands at 25 k-points): from 13 s to 17 s (both of those: 24 k-points) on 16 vCPUs (AMD EPYC), summing to 44 s.", "Together these used 62 vCPU-minutes."]}}